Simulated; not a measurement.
{"formula": "Y2FeAgC", "space_group": "P4/mmm", "property": "magnetic ground state among collinear orders", "method": {"name": "r²SCAN", "program": "dft", "known_error": "On metals of V to Ni other than oxides and halides in our tests, it told rightly whether a magnet has a net moment or is an antiferromagnet in 82 of 96, made strong magnets' net moments 14% too large on average, and gave moments to 13 of 22 that have no magnetic order. Its competing phases and elements may have used any of our builds. Put on one zero, their energies agreed within 0.13 meV per atom in nine of ten, but about one magnetic run in fifty ended in another state."}, "notes": ["The moments are spins alone, and a site's is that within a sphere whose radius is about 0.4 of its atom's shortest bond.", "Plain r²SCAN's moments in the antiferromagnetic metals that we tested were about right where the measured ones are large, but 1 to 2 μB too high where those are about 2 μB or less. Plain r²SCAN also gives moments, small or large, to many metals that have no magnetic order."], "caution": "Some of these results are doubtful; see the notes after them.", "values": {"magnetic_order": "antiferromagnetic", "kind_of_order_is_decided_in_this_method": true, "net_moment_μB_per_formula_unit": 0.0, "site_moments_μB": {"Fe": [2.03, -2.03], "Ag": [0.03, -0.03]}, "list_of_orders": [{"order": "the ground state's order (spins opposed in all of the Fe–Fe pairs at 3.74 Å and none at 5.01 Å)", "energy_meV_per_magnetic_atom": -245}, {"order": "spins opposed in all of the Fe–Fe pairs at 3.74 Å and all at 5.01 Å", "energy_meV_per_magnetic_atom": -214}, {"order": "spins opposed in all of the Fe–Fe pairs at 3.74 Å and half at 5.01 Å", "energy_meV_per_magnetic_atom": -204}, {"order": "spins opposed in none of the Fe–Fe pairs at 3.74 Å and all at 5.01 Å (1.5 μB on Fe)", "energy_meV_per_magnetic_atom": -15.0}, {"order": "parallel spins", "energy_meV_per_magnetic_atom": 0}]}, "structure": {"cell": {"a": 5.007, "c": 3.743}, "sites": [["Y", "2e", 0, 0.5, 0.5], ["Fe", "1a", 0, 0, 0], ["Ag", "1c", 0.5, 0.5, 0], ["C", "1b", 0, 0, 0.5]], "relaxed_in": "r²SCAN", "starting_structure": "a calculated one from the Open Quantum Materials Database"}, "ground_state": {"method": "r²SCAN", "program": "dft", "energy_above_hull_meV_per_atom": 0}, "notes_on_the_results": {"notes": ["By their coarse meshes of k-points, the list's energies can be several meV off.", "Spins are opposed in all of the Fe–Fe pairs at 3.74 Å and in none at 5.01 Å. The spins form alternating (001) layers, 3.7 Å apart.", "This is the lowest state found from 22 collinear starts. The list's distances and energies, per Fe, are from rougher runs with fewer k-points, on one structure close to the final one. With the two compared states relaxed and with the full k-points, this state lies 222 meV per Fe below parallel spins. The list leaves out further states, from +72 up."]}}